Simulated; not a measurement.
{"formula": "SrGaF5", "space_group": "I4/m", "property": "spin–orbit splittings at the band edges", "method": {"name": "r²SCAN with spin–orbit coupling", "program": "dft", "known_error": "In our tests on 11 semiconductors with no atom heavier than tellurium, r²SCAN's split-off energies were typically 5% under the measured ones (in Carrier and Wei, arXiv:cond-mat/0403409), while its gaps are usually too narrow, and its spin splittings have had only one test against measurement (Sakano et al., arXiv:1205.3005)."}, "notes": ["The bands, and so the gap, were made self-consistent with spin–orbit coupling, with no atom moved.", "The crystal has an inversion, which with time reversal keeps every level twofold, so no band's spins are split.", "Coordinates of k are in the reciprocal axes of the conventional cell.", "The remaining notes are on the crystal's structure and ground state.", "The gap of a halide in r²SCAN is typically 25 to 35% too narrow, by our tests."], "structure": {"cell": {"a": 14.389, "c": 7.348}, "sites": [["Sr", "8h", 0.0494, 0.2231, 0], ["Sr", "8h", 0.2538, 0.4312, 0], ["Ga", "4c", 0, 0.5, 0], ["Ga", "4e", 0, 0, 0.2519], ["Ga", "8h", 0.1851, 0.6673, 0], ["F", "2a", 0, 0, 0], ["F", "2b", 0, 0, 0.5], ["F", "4d", 0, 0.5, 0.25], ["F", "8h", 0.0663, 0.3872, 0], ["F", "8h", 0.1209, 0.5488, 0], ["F", "8h", 0.2253, 0.2585, 0], ["F", "16i", 0.0411, 0.8766, 0.2408], ["F", "16i", 0.0986, 0.7092, 0.1748], ["F", "16i", 0.1058, 0.2398, 0.3254]], "relaxed_in": "r²SCAN", "starting_structure": "a calculated one from the Materials Project"}, "values": {"r²SCAN_gap_without_the_coupling_eV": 6.86, "r²SCAN_gap_with_the_coupling_eV": 6.86, "valence_top_at": "zone-boundary point k = (1, 0, 0)", "conduction_bottom_at": "Γ", "valence_spin_splitting_meV": 0, "valence_spin_splitting_coefficient_α_eV_Å": 0, "conduction_spin_splitting_meV": 0, "conduction_spin_splitting_coefficient_α_eV_Å": 0}, "ground_state": {"method": "r²SCAN", "program": "dft", "energy_above_hull_meV_per_atom": 25, "magnetic_order": "none"}, "notes_on_the_results": {"notes": ["Without the coupling, neither edge is a threefold level that lies clear of the other bands, so no split-off energy is given.", "The remaining notes are on the crystal's structure and ground state.", "The crystal's relaxation began in space group I4 with 56 atoms in the primitive cell, and ended within 0.03 Å of the higher symmetry of space group I4/m.", "The crystal lies 25 meV per atom above another structure of this formula, one built by analogy with a form of SrAlF₅, in space group P2_1/c."]}, "run_times": {"this_property": ["r²SCAN+SOC single point with band energies (56 atoms, 3×3×3 k-mesh, with a search for the band edges over many further k-points): 2.3 min on 16 vCPUs (Intel Xeon)."]}}